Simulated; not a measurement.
{"formula": "Mg2Pt5B", "space_group": "I4mm", "property": "phonon-limited electrical resistivity", "method": {"name": "Harmonic phonons and their coupling to the electrons by linear response in PBEsol, with spin–orbit coupling, and then the Boltzmann equation, whose result our own script scales to the converged plasma energy", "program": "dft", "known_error": "In our tests on 16 heavy metals it gave 0.6 to 1.3 times the measured resistivities, and typically 0.85 times."}, "notes": ["The mesh of phonons stands for a supercell 11 Å wide. The electrons' smearing of 0.4 eV, with which the phonons were calculated, can hide a weak charge-density wave. For the sums over the Fermi surface, the phonons and their coupling were interpolated onto a much denser mesh.", "The resistivity that is given without an axis is the inverse of the conductivity's mean over directions, the mean free path is a mean too, and the plasma energy a root mean square.", "The mean free path isn't scaled to the converged plasma energy, and its convergence with the mesh for the Fermi surface wasn't checked. With an eighth of the points on the mesh for the Fermi surface, the resistivity comes out within 1%, and the wire's differs by under 1%. The full mesh's density of states is within 3% of the converged one. The phonons' own mesh wasn't refined.", "In our tests on 19 superconductors, which were without spin–orbit coupling, λ in PBEsol missed the value inferred from experiment by a factor of 1.4 on average.", "It's in PBEsol since we don't run r²SCAN's linear response with spin–orbit coupling."], "caution": "Some of these results are doubtful; see the notes after them.", "structure": {"cell": {"a": 5.604, "c": 8.042}, "sites": [["Mg", "4b", 0, 0.5, 0], ["Pt", "2a", 0, 0, 0.0081], ["Pt", "8c", 0.242, 0.242, 0.2506], ["B", "2a", 0, 0, 0.7439]], "relaxed_in": "r²SCAN", "starting_structure": "a calculated one from the Alexandria database"}, "values": {"resistivity_300K_microohm_cm": 17, "resistivity_by_axis_300K_microohm_cm": {"a": 16, "c": 20}, "resistivity_rise_300K_percent_per_K": 0.36, "resistivity_77K_microohm_cm": 3.3, "resistivity_of_8nm_wire_along_best_of_three_axes_300K_microohm_cm": 29, "current_weighted_mean_free_path_300K_nm": 11, "drude_lifetime_300K_fs": 19, "electronic_thermal_conductivity_by_wiedemann_franz_300K_W_per_m_K": 42, "plasma_energy_eV": 3.8, "plasma_energy_by_axis_eV": {"a": 4.0, "c": 3.5}, "root_mean_square_fermi_speed_1e6_m_per_s": 0.47, "states_of_both_spins_at_fermi_level_per_eV_per_atom": 0.4, "electron_phonon_coupling_lambda": 0.21, "transport_electron_phonon_coupling": 0.23, "phonon_energy_below_which_half_of_the_transport_coupling_lies_meV": 11, "phonon_energy_below_which_half_of_the_resistivity_at_77K_lies_meV": 9.7}, "ground_state": {"method": "r²SCAN", "program": "dft", "energy_above_hull_meV_per_atom": 34, "magnetic_order": "none"}, "notes_on_the_results": {"notes": ["The values aren't for the structure given, but for the one to which it relaxes again in PBEsol without spin–orbit coupling, where its volume is 1.3% smaller.", "The density of states is averaged over much less than 0.1 eV, and a mean over that range differs from it.", "In μΩ cm, the resistivity is 1207 times the transport coupling, λ_tr, over the square of the plasma energy in eV, times 0.96 for how fully 300 K excites the phonons, and times 0.97 for the rest: the current favours the states that scatter least, and the bands change within kT of the Fermi level. The rise with temperature and the value at 77 K are by Ziman's formula, which at 77 K lay 10 to 80% above the full Boltzmann equation in our tests.", "The wire is a square one along a, the best of three directions at right angles, whose walls scatter every electron diffusely. Wires in other directions may differ: in our two tests on cubic metals, they gave up to 7% more in NiAl, and about twice as much in ReO₃."]}, "run_times": {"this_property": ["PBEsol single point, 2 runs (8 atoms): 6 s (75 k-points) and 18 s (9×9×9 k-mesh) on 4 vCPUs (Intel Xeon).", "PBEsol relaxation (8 atoms, 7×7×7 k-mesh, 6 steps): 21 s on 4 vCPUs (Intel Xeon).", "PBEsol+SOC DFPT electron–phonon coupling with its ground state, Boltzmann resistivity and Eliashberg equations (8 atoms, 6×6×6 k-mesh, 2×2×2 q-mesh, 16×16×16 fine k- and q-mesh): 29 min on 60 vCPUs (Intel Xeon).", "Together these used 30 vCPU-hours."]}}